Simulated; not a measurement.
{"formula": "C20H32CdN4O6S2", "space_group": "P-1", "property": "surface energy and band edges", "of": {"face": "(0 1 -1)", "termination": "H (out of C2O2NH2), with H at 0.11 Å, 2 H (out of NH2) at 0.87 Å, C2H (out of C3H3) at 1.11 Å, CH2 (out of C3H3) at 1.51 Å, N (out of NH2) at 1.83 Å, 3 H at 2.04 Å, H at 2.19 Å, H at 2.36 Å, C2O2NH (out of C2O2NH2) at 2.82 Å and C2OH2 at 3.09 Å beneath it as cut"}, "method": {"name": "r²SCAN+rVV10 on a slab, with HSE06 for the band edges that are marked so", "program": "dft", "known_error": "In our tests on ten faces, ionisation energies were on average 0.4 eV off in HSE06 and 0.8 in r²SCAN, and up to 1.1 and 1.7 too low (MgO), and seven faces' affinities 0.3 and 0.4 eV off on average, and up to 0.9 and 1.2; the surface energy is untested."}, "notes": ["Layers, chains or molecules can stay where the learned potential left them, with forces under the limit, so the outer atoms' moves are unsure.", "The cut isn't flat, but goes round some atoms.", "The cut breaks no bond between nearest neighbours.", "The slab is bare and stoichiometric. A learned potential (PET-OMat) chose its cut and starting positions, from which r²SCAN+rVV10 relaxed it, with its middle held. A reconstruction may have been missed.", "The remaining notes are on the crystal's structure and ground state.", "The gap in r²SCAN+rVV10 is typically 20 to 30% too narrow, by our tests."], "structure": {"cell": {"a": 7.469, "b": 8.879, "c": 9.36, "alpha": 72.4, "beta": 84.32, "gamma": 71.44}, "sites": [["N", "2i", 0.0736, 0.2241, 0.8178], ["N", "2i", 0.1236, 1.0059, 0.2153], ["H", "2i", 0.0071, 0.404, 0.9325], ["H", "2i", 0.0052, 0.4867, 0.7342], ["H", "2i", 0.0391, 0.3135, 0.5812], ["H", "2i", 0.0288, 0.2608, 0.1914], ["H", "2i", 0.1193, 0.8506, 0.6983], ["H", "2i", 0.096, 0.1361, 0.3772], ["H", "2i", 0.168, 0.1018, 0.6543], ["H", "2i", 0.1817, 0.5889, 0.1723], ["H", "2i", 0.1648, 0.8433, 0.4366], ["H", "2i", 0.2137, 0.1983, 0.8365], ["H", "2i", 0.2534, 0.7521, 0.2903], ["H", "2i", 0.2578, 0.009, 0.1857], ["H", "2i", 0.3728, 0.5397, 0.9159], ["H", "2i", 0.39, 0.3838, 0.7421], ["H", "2i", 0.4007, 0.2616, 0.5993], ["H", "2i", 0.4073, 0.1125, 0.4181], ["Cd", "1a", 0, 0, 0], ["C", "2i", 0.03, 0.6089, 0.1718], ["C", "2i", 0.0272, 0.1454, 0.2752], ["C", "2i", 0.0456, 0.2008, 0.674], ["C", "2i", 0.1351, 0.8444, 0.3238], ["C", "2i", 0.4266, 0.5816, 0.8041], ["C", "2i", 0.4339, 0.4944, 0.7023], ["C", "2i", 0.4452, 0.3107, 0.4859], ["C", "2i", 0.4504, 0.2238, 0.3842], ["C", "2i", 0.4853, 0.7227, 0.7613], ["C", "2i", 0.4976, 0.546, 0.5546], ["O", "2i", 0.3135, 0.8193, 0.9859], ["O", "2i", 0.3426, 0.2541, 0.0229], ["O", "2i", 0.4695, 1.0017, 0.8046], ["S", "2i", 0.4819, 0.8316, 0.893]], "relaxed_in": "r²SCAN+rVV10", "starting_structure": "a measured one from the Crystallography Open Database", "slab": {"atoms": 195, "thickness_A": 15.8, "surface_cell": {"a": 7.47, "b": 14.72, "gamma": 104.8}}}, "values": {"surface_energy_J_per_m2": 0.13, "ionisation_energy_eV": 5.25, "electron_affinity_eV": 2.17, "ionisation_energy_hse06_eV": 5.87, "electron_affinity_hse06_eV": 1.86, "gap_at_face_eV": 3.08, "tensile_surface_stress_averaged_over_directions_N_per_m": 0.0, "outer_atoms_move_out_from_slab_middle_A": {"H": -0.06}}, "ground_state": {"method": "r²SCAN+rVV10", "program": "dft", "energy_above_hull_meV_per_atom": 164, "magnetic_order": "none"}, "notes_on_the_results": {"notes": ["The remaining notes are on the crystal's structure and ground state.", "Its volume ends 6% smaller than in the measured structure from which it began. The calculation leaves out thermal and zero-point expansion."]}, "run_times": {"this_property": ["The learned potential PET-OMat, first guess at the structure, which DFT may not use (65 atoms): 32 s on 4 vCPUs (AMD EPYC).", "The learned potential PET-OMat, screening and relaxations of candidate slabs, 6 runs: from 10 s (at most 128 atoms) to 36 min (at most 200 atoms, 14 faces) on 16 vCPUs (AMD EPYC), summing to 59 min.", "r²SCAN+rVV10 relaxation in a fixed cell, 6 runs (cell with vacuum): from 45 s (130 atoms, 4 k-points, 8 steps) to 2.0 min (195 atoms, 6 k-points, 9 steps) on 16 vCPUs, summing to 7.8 min.", "r²SCAN+rVV10 single point, 12 runs: from 9 s (65 atoms, 30 k-points) to 47 s (195 atoms, 9 k-points, cell with vacuum) on 16 vCPUs, summing to 5.6 min.", "r²SCAN+rVV10 single point with band energies, 5 runs: from 8 s (65 atoms, 18 k-points, bands at 1 k-point) to 87 s (195 atoms, 6 k-points, bands at 17 k-points, cell with vacuum) on 16 vCPUs (AMD EPYC), summing to 4.5 min.", "HSE06 single point with band energies (65 atoms, 12 k-points, bands at 4 k-points): 28 s on 16 vCPUs (AMD EPYC).", "HSE06 single point, 3 runs (130 atoms, cell with vacuum): from 53 s (2 k-points) to 97 s (4 k-points) on 16 vCPUs (AMD EPYC), summing to 3.8 min.", "Together these used 22 vCPU-hours.", "These runs were for 3 cuts of its faces together."]}}